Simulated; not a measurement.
{"property": "binding of a point defect to a dislocation", "host": "GaSb", "host_structure": "zinc-blende", "dislocation": "90° Shockley partial", "burgers_vector": "1/6⟨112⟩, 2.50 Å long", "line": "⟨110⟩", "glide_plane": "{111}", "core": "Sb core", "form": "glide set, with the double-period reconstruction", "defect": "Be in place of Ga", "series": ["Substitutes for Ga, and its vacancy, at the 90° Shockley partial (Sb core; double period) in GaSb, by defect", "Be in place of Ga at the dislocations of GaSb, by dislocation"], "definition": "The defect's energy in the perfect crystal less that at its best place found at the core, each over the same cell without it, so that a positive value means attraction. The defect is defined by the atoms added and removed, and may take any shape. The main value has the Fermi level at the middle of each method's own gap, and on each side the charge that HSE06 makes stable there, among those found. The cores' own bands keep their filling.", "cell": "A periodic cell of 576 atoms, 17.3 Å long along the line, has two straight dislocations of opposite sign, joined by a ribbon of intrinsic stacking fault. Each lies 21 Å from the nearest other, and the cell was strained to cancel its mean stress, except along the line. The two cores are chemically unlike, and can carry opposite charges, which shifts each one's electrostatic potential. One dislocation takes the defect.", "method": "Plane-wave PAW DFT in our DFT code, at 0 K, with no vibrations or spin–orbit coupling. Every run has a cutoff of 330 eV (the middle of its fade, and below the program's default for many elements), with our DFT code's larger frozen core for Sb, and Gaussian smearing of 0.01 eV. r²SCAN relaxed the structures, at its own lattice. The values in HSE06 and a dielectric-dependent r²SCAN hybrid (6.4% exact exchange, which is 1/ε∞ in r²SCAN) are single points on those. Each supercell's energy follows our DFT code's search for lower electronic states, magnetic ones included. The reference is a perfect supercell of 576 atoms with the same length along the line. Forces are under 0.02 eV/Å, at the k-point (¼, ¼, ¼). Charged cells have Kumagai and Oba's correction, with r²SCAN's static permittivity (a mean of 16.8), and the two cells are aligned by the potential at the atoms farthest from the cores. A charge counts only where our own test finds its carriers bound to the defect, and not spread through the cell or along a core. A carrier that only a hybrid's own relaxation would trap is missed.", "search": "At the core the learned potential PET-MAD made 65 relaxations, from unlike sites and from random leaps. At each charge of the main search another learned potential relaxed 45 starts. DFT relaxed 14 structures: the lowest of those and some sites picked for their strain or bonding, and at other charges its own lowest and some with a bond opened. The perfect crystal was searched likewise, with 3 in DFT.", "known_errors": "This kind of calculation missed its small check against measurements. In Si, r²SCAN binds neutral O 44% and neutral B 90% more strongly than measured, and neutral Au 53% more weakly, though measurements average over sites. A weaker check of sites, mostly against images of nitride alloys, passed with 9 of 10: in eight cases in GaN, AlN and diamond (four from one experiment) r²SCAN puts the solute on the observed side of the core, as its size alone would, and in GaN it picks the dislocation that gathers more Al, but not the one that gathers more Mg. Binding energies in other hosts, and the charge levels, are unchecked. In 15 repeats, a cell with 1.8 times the atoms changed r²SCAN's binding by 0.025 eV (3%) on average, and by up to 0.08 eV (20%) for a charged dopant in GaAs. In 5, a longer line changed it by 0.016 eV (1%) on average. In 29 random cases, two searches from different seeds, one twice as wide and neither with exchanges of atoms, gave main values within 0.05 eV in 25. For a vacancy and an interstitial in SiC they differed by 0.6 and 0.7 eV (19 and 66%). In 6 cases the energy at some charge differed by over 0.1 eV, so the other charges and the levels are less sure. On 67 bindings in 14 semiconductors, r²SCAN in VASP differed by 0.024 eV (2%) on average, and at most by 0.18 eV (43%), for Cu in InP. That leaves out five in which VASP ended in another spin state, and those in which it gave no value. In 58 tests of r²SCAN, PBEsol and RPBE on small cells, these settings gave forces within 0.5% of those at 600 eV with the default cores.", "doubts": ["A charged defect's binding here includes the electrostatic potential of a charged line, which depends on the distance to the other core, and in a real crystal on its screening.", "Some of these results are doubtful; see the notes after them."], "charge": {"at_the_core": -1, "in_the_perfect_crystal": -1}, "binding_energy_eV": {"r²SCAN": 0.31, "HSE06": 0.33, "dielectric-dependent r²SCAN hybrid": 0.33}, "agreement": "All find attraction. They span 0.02 eV, or 6% of their mean size.", "by_charge": {"+1": {"r²SCAN at the core": "leaves holes in a band", "r²SCAN in the perfect crystal": "leaves holes in a band"}, "0": {"r²SCAN at the core": "leaves holes in a band", "r²SCAN in the perfect crystal": "leaves holes in a band"}, "−1": {"r²SCAN at the core": "4 Sb at 2.45–2.54 Å, 0.0 μB", "r²SCAN in the perfect crystal": "4 Sb at 2.48 Å, 0.0 μB", "binding_eV": {"r²SCAN": 0.31, "HSE06": 0.33}}}, "charge_levels": {"about": "Transitions between the charges that count, in eV above the perfect crystal's valence edge, so with no shallow, hydrogen-like ones. HSE06 has only the charges that r²SCAN makes stable in or near its gap, at the core or in the crystal. The core's are given only within the window in which the clean core stays neutral, as judged by the clean array's bands and by opening a bond to trap two carriers. Here it's narrowed by a deeper trap, which separate runs found by relaxing a guest's charged form without the guest.", "r²SCAN": {"crystal's_gap": 0.42, "in_the_perfect_crystal": "none found", "window": [0.07, 0.2], "at_the_core": "none found", "binding_eV_with_the_Fermi_level_at_the_window's_ends": [0.31, 0.31]}, "HSE06": {"crystal's_gap": 0.78, "in_the_perfect_crystal": "none found", "window": [0.1, 0.42], "at_the_core": "none found", "binding_eV_with_the_Fermi_level_at_the_window's_ends": [0.33, 0.33]}}, "by_place": {"about": "r²SCAN's binding at each unlike place that it relaxed, with the charge −1 there and in the perfect crystal.", "columns": ["x from the core's middle (Å)", "y", "the clean site's volume (% over the crystal's)", "nearest atoms", "binding (eV)"], "rows": [[1.1, 0.2, 2.3, "4 Sb at 2.45–2.54 Å", 0.31], [-0.6, 0.2, 2.0, "4 Sb at 2.45–2.55 Å", 0.3], [0.2, -3.5, -1.0, "4 Sb at 2.40–2.52 Å", 0.28], [-3.4, -3.5, -3.4, "4 Sb at 2.43–2.47 Å", 0.26], [-2.2, -7.0, -3.6, "4 Sb at 2.43–2.46 Å", 0.2], [2.8, 3.7, 6.3, "4 Sb at 2.49–2.65 Å", 0.08], [11.6, 10.9, 0.1, "4 Sb at 2.48–2.49 Å", 0.01, "between the dislocations"]]}, "structures_in_r²SCAN": {"about": "Of the main states. Atoms are given in Å from the guest, with z along the line, and at the core y normal to {111}. The crystal's nearest neighbours are 2.66 Å apart. A Löwdin charge depends on its basis, and suits only a comparison of the two places.", "clean_core": {"period_ang": 8.67, "in_8.67_ang_of_line": {"rings_of_3_4_5_or_7_atoms": {"5": 4, "7": 8}, "atoms_without_their_four_usual_neighbours": {"Sb bonded to 3 Ga and 1 Sb": 4}}, "shortest_and_longest_bonds_ang": {"Ga–Sb": [2.6, 2.78], "Sb–Sb": [2.91, 2.91]}, "least_and_greatest_bond_angle_deg": [95, 134]}, "at_the_core": {"ang_from_the_core's_middle": 1.1, "side": "level with its middle", "clean_site's_Voronoi_volume_percent_over_the_crystal's": 2.3, "clean_site's_neighbours": {"Sb": 4}, "electron's_potential_energy_at_the_clean_site_over_the_far_atoms'_eV": -0.33, "nearest_atoms": "4 Sb at 2.45–2.54 Å", "ang_off_its_site": 0.05, "host_atoms_that_moved_over_0.3_bonds": 0, "Lowdin_charge_e": 1.29, "moment_added_to_the_cell_muB": 0.0, "charge_correction_eV": 0.04, "atoms": ["Be 0.00 0.00 0.00", "Sb -1.34 -1.09 -1.74", "Sb 2.27 -0.91 -0.48", "Sb -0.23 -1.05 2.29", "Sb -0.69 2.42 -0.27", "Ga 1.75 3.51 -0.39", "Ga 3.64 -0.03 1.59", "Ga -0.75 -3.65 1.93", "Sb -4.04 -1.11 -0.65", "Ga 3.39 -0.02 -2.67", "Ga -2.11 3.43 1.77", "Sb 3.11 2.61 1.75", "Ga -0.93 -3.67 -2.36", "Sb 2.36 -1.09 3.64", "Ga 2.71 -3.55 -0.41", "Ga -1.64 -0.03 -4.23", "Ga -1.63 -0.04 4.30", "Sb 0.34 -4.62 -0.27", "Ga -2.11 3.42 -2.39"]}, "in_the_perfect_crystal": {"nearest_atoms": "4 Sb at 2.48 Å", "ang_off_its_site": 0.0, "host_atoms_that_moved_over_0.3_bonds": 0, "Lowdin_charge_e": 1.29, "moment_added_to_the_cell_muB": 0.0, "charge_correction_eV": 0.04, "atoms": ["Be 0.00 0.00 0.00", "Sb -2.34 -0.83 0.00", "Sb 0.00 2.48 0.00", "Sb 1.17 -0.82 2.03", "Sb 1.17 -0.82 -2.03", "Ga -1.22 3.51 2.12", "Ga 1.25 -3.47 2.16", "Ga 1.25 -3.47 -2.16", "Ga -3.71 -0.02 2.12", "Ga -2.49 -3.47 0.00", "Ga -3.71 -0.02 -2.12", "Ga 3.69 -0.02 2.16", "Ga 2.44 3.51 0.00", "Ga -1.22 3.51 -2.12", "Ga 3.69 -0.02 -2.16", "Ga 0.03 -0.02 4.28", "Ga 0.03 -0.02 -4.28"]}}, "notes_on_the_results": {"doubts": ["In r²SCAN the clean cell would itself take up charge at that Fermi level, so the neutral line isn't the true reference there.", "Our DFT code warned of gap_may_close in HSE06 and the dielectric-dependent r²SCAN hybrid."]}, "run_times": ["r²SCAN relaxation of the host alone in the dipole's cell, with a search for lower electronic states, in our DFT code (576 atoms): 64 s on one H100.", "a search of a defect's sites and shapes, with the learned potential PET-MAD, 2 runs (576 atoms): 146 to 154 s each on 16 vCPUs (AMD EPYC).", "r²SCAN relaxation of the defect in the dipole's cell, with a search for lower electronic states, in our DFT code, 14 runs (576 atoms): 60 to 129 s each on one H100.", "relaxations with a learned potential, and not DFT, 6 runs (576 atoms): 3 to 7 s each on one shared H100.", "HSE06 single point of the defect in the dipole's cell, with a search for lower electronic states, in our DFT code, 2 runs (576 atoms): 143 to 145 s each on one H100.", "HSE06 single point of the host alone in the dipole's cell, with a search for lower electronic states, in our DFT code (576 atoms): 132 s on one H100.", "r²SCAN relaxation of carriers that the clean core traps, in the dipole's cell, with a search for lower electronic states, in our DFT code, 2 runs (576 atoms): 67 to 74 s each on one H100.", "HSE06 single point of carriers that the clean core traps, in the dipole's cell, with a search for lower electronic states, in our DFT code (576 atoms): 142 s on one H100.", "dielectric-dependent r²SCAN hybrid single point of the defect in the dipole's cell, with a search for lower electronic states, in our DFT code (576 atoms): 179 s on one H100.", "dielectric-dependent r²SCAN hybrid single point of the host alone in the dipole's cell, with a search for lower electronic states, in our DFT code (576 atoms): 180 s on one H100.", "r²SCAN relaxation of the host alone in the perfect supercell, with a search for lower electronic states, in our DFT code (576 atoms): 57 s on one H100.", "r²SCAN relaxation of the defect in the perfect supercell, with a search for lower electronic states, in our DFT code, 3 runs (576 atoms): 59 to 71 s each on one H100.", "HSE06 single point of the defect in the perfect supercell, with a search for lower electronic states, in our DFT code (576 atoms): 150 s on one H100.", "HSE06 single point of the host alone in the perfect supercell, with a search for lower electronic states, in our DFT code (576 atoms): 136 s on one H100.", "dielectric-dependent r²SCAN hybrid single point of the defect in the perfect supercell, with a search for lower electronic states, in our DFT code (576 atoms): 179 s on one H100.", "dielectric-dependent r²SCAN hybrid single point of the host alone in the perfect supercell, with a search for lower electronic states, in our DFT code (576 atoms): 161 s on one H100."]}